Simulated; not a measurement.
{"series": "Mn in place of Co at the grain boundaries of CoAl (CsCl type)", "what_changes": "the boundary", "about": "These values are gathered from the members' own records, and the series may have further members that aren't given here. A pair of members is compared in the methods that have both. The methods disagree on it if two put it in opposite orders, each by more than any stated margin, and it's otherwise too close to tell if one is within that margin. Signs are counted likewise. A percentage is null where the mean size is within the margin. Agreement between methods doesn't show that they're right.", "quantities": [{"quantity": "segregation energy, in eV: the guest's lowest form at the boundary less its lowest in the bulk, so negative where it's bound", "methods_and_checks": ["A guest is kept to its named sort of site, in the bulk too, though it may prefer another. In our tests on 6 cases in conducting compounds, twice the area moved the lowest segregation energy by 0.03 eV on average (3% of the mean size, and at most 0.05 eV), and the change in the work of separation by 0.02 eV on average (2% of the mean size, and at most 0.03 eV). Harder searches on other potentials found a form over 0.05 eV lower, in the bulk or at the boundary, in 1 of 20 random cases, and on the faces in 1 of 20. The wider cells were of NiAl, RuAl and TiN, the searches were in those, ZrN and TaN, and neither had a silicide or an antisite. Too few measurements could be compared to pass or fail our segregation energies in conducting compounds. Against the only one, a loosely measured free energy in NiAl, r²SCAN bound the guest too strongly, by 438% of the measured size."], "members": [{"member": "Σ3 (112)[1-10] symmetric tilt boundary"}, {"member": "Σ5 (310)[001] symmetric tilt boundary"}]}, {"quantity": "change in the ideal work of separation, in eV for each guest, when the boundary is parted into two free faces, with the guest in its lowest form on or just under either face", "methods_and_checks": ["A guest is kept to its named sort of site, in the bulk too, though it may prefer another. In our tests on 6 cases in conducting compounds, twice the area moved the lowest segregation energy by 0.03 eV on average (3% of the mean size, and at most 0.05 eV), and the change in the work of separation by 0.02 eV on average (2% of the mean size, and at most 0.03 eV). Harder searches on other potentials found a form over 0.05 eV lower, in the bulk or at the boundary, in 1 of 20 random cases, and on the faces in 1 of 20. The wider cells were of NiAl, RuAl and TiN, the searches were in those, ZrN and TaN, and neither had a silicide or an antisite. Too few measurements could be compared to pass or fail our changes to cohesion in conducting compounds. r²SCAN had the right sign for 0 of 2 guests that mechanical tests find to strengthen NiAl's boundaries, or for 2 of 2 with the guest left where the cut finds it. No other compound was checked."], "members": [{"member": "Σ3 (112)[1-10] symmetric tilt boundary"}, {"member": "Σ5 (310)[001] symmetric tilt boundary"}]}]}